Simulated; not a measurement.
{"formula": "AgZn2AlSe4", "space_group": "I-42m", "property": "point defect", "of": {"defect": "F on Se's site"}, "method": {"name": "r²SCAN supercell at one k-point, searched from several starting structures in PBEsol, corrected for its size, and set against HSE06's band edges", "program": "VASP 6.6.1, with our DFT code for the band edges and the permittivity, and pydefect 0.10.1 for the correction"}, "notes": ["Charges from +1 to −1 were calculated, in a supercell of 48 atoms whose images lie 10.8 Å apart. There, at one mean-value k-point, away from Γ, VASP relaxed 13 defect structures with PBEsol, and then, with r²SCAN, the best at each charge that the defect held. A relaxation stops, often at its first step in the second functional, once it is predicted to gain under 4 meV more in the first or 8 meV in the second, and that gain is counted. One that runs out of steps may have up to 50 meV left. The size correction (after Kumagai and Oba) uses a static permittivity of 9.0 to 9.3 by axis.", "F₂ is taken as no richer than at 1000 K and 1 bar, and all else is at 0 K.", "Only the nearest neighbours are listed, so longer bonds may be left out.", "The remaining notes are on the crystal's structure and ground state.", "r²SCAN puts Cu's and Ag's filled d levels too high, so such a compound's gap is typically 0.6 to 1.1 eV too narrow, and can close."], "structure": {"cell": {"a": 5.813, "c": 11.202}, "sites": [["Ag", "2a", 0, 0, 0], ["Zn", "4d", 0, 0.5, 0.25], ["Al", "2b", 0, 0, 0.5], ["Se", "8i", 0.2328, 0.2328, 0.3714]], "relaxed_in": "r²SCAN", "starting_structure": "a calculated one, made by putting other elements into a structure from the Materials Project or the Crystallography Open Database and relaxing it with the learned potential PET-OMat"}, "values": {"host_band_gap_eV": 2.21, "stable_charges": [1, -1], "transition_levels": [{"charges": "+1/-1", "above_valence_band_eV": 1.86, "below_conduction_band_eV": 0.35}], "formation_energy_with_fermi_level_at_valence_band_top_eV": {"+1": 0.73, "-1": 4.45}, "formation_energy_with_fermi_level_in_mid_gap_eV": 1.84, "growth_for_these_energies": {"favours_the_defect": "most", "chemical_potentials_from_elements_at_0_K_eV": {"F": -4.63, "Se": -0.69}, "in_equilibrium_with": ["the phases into which the crystal would decompose, in its place", "elemental Ag", "solid ZnSe from the Materials Project", "solid AgAlSe₂ from the Materials Project", "solid AlF₃ from the Materials Project", "solid ZnAl₂Se₄ from the Materials Project"]}}, "ground_state": {"method": "r²SCAN", "program": "our DFT code", "energy_above_hull_meV_per_atom": 10, "magnetic_order": "none"}, "notes_on_the_results": {"notes": ["Aligned by the mean electrostatic potential, HSE06's valence-band top lies 0.39 eV below r²SCAN's, and its conduction-band bottom 0.17 eV above r²SCAN's, whose gap is 1.66 eV with the supercell's settings. Unless it is said below, a deep level stays put while those edges move, so its depth changes by that edge's shift.", "The level (+1/−1) takes more than one electron at once (negative U), and there the charge 0 lies 0.33 eV higher by a hydrogen-like estimate.", "At a charge of +1, it has 1 Al at 1.69 Å, where Se had 1 Al at 2.40 Å, 2 Zn at 2.47 Å and 1 Ag at 2.63 Å (of which 1 Ag is now 3.21 Å away and 2 Zn are now 3.19 to 3.55 Å away), and lies 0.7 Å off the site. At a charge of −1, it has 1 Al at 1.78 Å and 1 Zn at 2.06 Å, where Se had 1 Al at 2.40 Å, 2 Zn at 2.47 Å and 1 Ag at 2.63 Å (of which 1 Ag is now 2.91 Å away and 1 Zn is now 3.31 Å away), and lies 1.5 Å off the site, and one Ag atom has moved 1.0 Å towards the defect's site.", "These energies put the crystal 10 meV per atom above its competing phases of other formulas, which is within the functional's error, so it is taken as level with them, which narrows the chemical potentials' range or fixes them."], "on_the_method": {"known_error": "Twenty donors' levels were 0.15 eV from measured ones on average, but the seven deeper than 0.1 eV were 0.4 off and the worst 1.4; formation energies were 0.5 eV off for Schottky and Frenkel pairs, nearly all in halides, and a like calculation of neutral oxygen vacancies was 0.8 eV off."}}, "run_times": {"this_property": ["Our DFT code, r²SCAN single point (8 atoms, 75 k-points): 8 s on 4 vCPUs (Intel Xeon Platinum 8488C).", "Our DFT code, HSE06 single point with band energies (8 atoms, 75 k-points, bands at 3 k-points): 44 s on 16 vCPUs (Intel Xeon).", "Our DFT code, r²SCAN single point with band energies (8 atoms, 5×5×5 k-mesh, bands at 4 k-points): 10 s on 4 vCPUs (Intel Xeon).", "Our DFT code, r²SCAN DFPT Γ-point phonons, permittivity and Born charges with their ground state (8 atoms, 75 k-points, 7×7×7 k-mesh for the density and further k-points of its own for the field's response): 45 s on 16 vCPUs (AMD EPYC).", "pydefect, finite-size charge corrections, 15 runs: 2 to 3 s each on 4 vCPUs (AMD EPYC), summing to 31 s.", "Its runs, timed or not, include those on the perfect crystal, and any on an element, but not those behind its hull of competing phases."]}}